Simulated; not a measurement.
{"formula": "Bi3InMo2O12", "space_group": "C2/c", "property": "point defect", "of": {"defect": "O vacancy", "site": ["O", "8f", 0.0957, 0.0428, 0.7197]}, "method": {"name": "HSE06 supercell at one k-point, with the atoms held where r²SCAN left them after a search in PBEsol, and corrected for its size, with a higher spin's energy counted from its closed shell's by a second code", "program": "VASP 6.6.1, with our DFT code for the band gap and the permittivities, our DFT code for the energy of a higher spin against its closed shell, and pydefect 0.10.1 for the correction", "known_error": "Seven anion vacancies' levels were 0.5 eV from measured ones on average. None of those checks against measurement had a state whose energy was counted from its closed shell's by a second code, as one is here."}, "notes": ["In such a compound of Bi and Mo, HSE06's gap may be too wide as well as too narrow, and the levels' depths err with it.", "The remaining notes are on the crystal's structure and ground state.", "With spin–orbit coupling a gap in r²SCAN is usually too narrow, so it needn't be nearer the real one than the gap without."], "caution": "Some of these results are doubtful; see the notes after them.", "structure": {"cell": {"a": 17.058, "b": 11.62, "c": 5.37, "beta": 104.87}, "sites": [["Bi", "4e", 0, 0.1601, 0.25], ["Bi", "8f", 0.1563, 0.3822, 0.4352], ["In", "4e", 0, 0.5937, 0.25], ["Mo", "8f", 0.1683, 0.1276, 0.9274], ["O", "8f", 0.0516, 0.2921, 0.5255], ["O", "8f", 0.0854, 0.477, 0.0869], ["O", "8f", 0.0957, 0.0428, 0.7197], ["O", "8f", 0.1159, 0.2146, 0.118], ["O", "8f", 0.2163, 0.2126, 0.7381], ["O", "8f", 0.2466, 0.045, 0.1326]], "relaxed_in": "r²SCAN", "starting_structure": "a guess, made by putting other elements into another crystal's structure, and relaxing or resizing it with learned potentials"}, "values": {"host_band_gap_eV": 3.96, "stable_charges": [2, 0], "further_charges_may_be_stable": true, "transition_levels": [{"charges": "+2/0", "above_valence_band_eV": 3.18, "below_conduction_band_eV": 0.78}]}, "ground_state": {"method": "r²SCAN", "program": "our DFT code", "energy_above_hull_meV_per_atom": 0, "magnetic_order": "none"}, "notes_on_the_results": {"notes": ["Charges from +2 to 0 were calculated, in a supercell of 72 atoms whose images lie 10.6 Å apart. There, at one mean-value k-point, away from Γ, VASP relaxed eight defect structures with PBEsol, and then, with r²SCAN, the best at each charge that the defect held. A relaxation stops, often at its first step in the second functional, once it is predicted to gain under 4 meV more in the first or 8 meV in the second, and that gain is counted. One that runs out of steps may have up to 50 meV left. The size correction (after Kumagai and Oba) uses a static permittivity of 21 to 27 by axis. Of three sites it is on the one that is lowest at a charge of +2, by 0.37 and 0.51 eV in PBEsol. Its other charges were started only there, and on another site its levels may differ. Of the six sites that O has, only three were calculated.", "VASP then ran HSE06 on four of the defect's structures and on the perfect cell, with the atoms held. Those are the states that were stable in r²SCAN or might become so, and the hybrid hasn't tested any other charge. The valence-band top is the perfect cell's highest level, moved by r²SCAN's step from its k-point to the true top, and the gap of 4.0 eV is HSE06's by our DFT code. These values leave out spin–orbit coupling, which narrows the ground state's gap by 0.15 eV.", "As the Fermi level rises through the gap, the defect's charge goes from +2 to 0. (+2/0) lies 3.18 eV above the valence-band top and 0.78 eV below the conduction-band bottom. It takes more than one electron at once (negative U), and there the charge +1 lies 0.30 eV higher. No negative state was found to be stable in the gap.", "Counting from the valence-band top, the study from r²SCAN's energies, in the same gap, has (+2/0) at 3.23 eV.", "At a charge of +2, one O atom nearby moves 2.9 Å, into the empty site (so that the vacancy is then on that atom's site), and then has 1 Mo at 1.74 Å. At a charge of 0, with two unpaired electrons and 80% of the atoms' spin on one Mo, its nearest Mo (at first 1.74 Å away) moves about 0.15 Å outwards.", "Where a closed shell's last filled and first empty orbitals lay close in energy and were at least partly localised, our DFT code relaxed it in r²SCAN both without spin and as a triplet. For the charge of 0, where they lay 0.85 eV apart, the triplet was then relaxed in VASP too, and there it lies no higher or lower than the closed shell. So the spin at 0 is unsure in r²SCAN. Our DFT code then ran HSE06 on both spins, each held at its own structure in r²SCAN. The higher spin's energy is VASP's for the closed shell plus our DFT code's difference, and its atoms' spins are our DFT code's, by Hirshfeld's partition. In HSE06 the triplet at 0 is 0.20 eV lower than the closed shell, and takes its place. No state with opposed spins and no net moment was sought.", "At a charge of +2, HSE06 leaves a force of 1.6 eV/Å, net of any in the perfect cell, on an atom, so that state might gain up to some tenths of an eV by relaxing.", "No run was made at a negative charge, since the search stops where PBEsol shows no level of the defect's own for more electrons, so such a state isn't ruled out.", "Each charge's spin was chosen at a k-point that splits degenerate levels, and in PBEsol unless another came close there or a triplet was run as above, so a higher one may be the true one. At a charge of +2 the vacancy has moved from the site that is named to a neighbouring one, which may be of another kind. Only the nearest neighbours are listed, so longer bonds may be left out.", "The remaining notes are on the crystal's structure and ground state.", "The ground state's band edges weren't searched for again with spin–orbit coupling, so its gap with that may be too wide.", "Without spin–orbit coupling, a wide gap in r²SCAN of an oxide of Bi is typically within about 10% of the measured edge of absorption."]}, "run_times": {"this_property": ["Our DFT code, r²SCAN single point (36 atoms, 24 k-points): 15 s on 4 vCPUs (AMD EPYC).", "Our DFT code, r²SCAN single point (36 atoms, 105 k-points): 13 s on 16 vCPUs (AMD EPYC).", "Our DFT code, HSE06 single point with band energies (36 atoms, 12 k-points, bands at 4 k-points): 4.5 min on 16 vCPUs (Intel Xeon).", "Our DFT code, r²SCAN single point with band energies (36 atoms, 45 k-points, bands at 4 k-points): 21 s on 16 vCPUs (Intel Xeon).", "Our DFT code, r²SCAN DFPT Γ-point phonons, permittivity and Born charges with their ground state (36 atoms, 24 k-points, further k-points of its own for the field's response): 4.0 min on 16 vCPUs (Intel Xeon).", "pydefect, finite-size charge corrections, 14 runs: 2 to 4 s each on 4 vCPUs, summing to 31 s.", "Our DFT code, r²SCAN relaxation of a supercell's atoms, to compare its spins, 2 runs (71 atoms, 1 k-point): 1.7 min (3 steps) and 7.3 min (spin-polarised, 6 steps) on 4 vCPUs (Intel Xeon).", "Our DFT code, HSE06 single point of a supercell, to compare its spins, 2 runs (71 atoms, 1 k-point): 8.1 min and 16 min (spin-polarised) on 4 vCPUs (Intel Xeon).", "Its runs, timed or not, include those on the perfect crystal, and the semilocal search for the defect's structures."]}}